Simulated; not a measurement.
{"material": "amorphous SiO₂/largely crystalline HfO₂ with an oxide layer of 50% Sm and 50% V", "family": "dipole layers between amorphous silica and largely crystalline hafnia", "design": {"dopant": "Sm", "codopant": "V", "share": 50}, "added_cations_1e14_per_cm2": {"Sm": 3.63, "V": 3.63}, "method": "Learned potentials made this structure. NEP89 quenched the two films, and PET-MAD relaxed them, and then, with every mass set to 25 u, melted the middle of the stack at 5000 K, held it at 3200 K for 4.5 ps, cooled it to 1400 K in 9 ps and then to 100 K, and relaxed it. r²SCAN in our DFT code at 500 eV (PAW, Γ point, dipole correction) then relaxed it for up to 12 steps, towards 0.12 eV/Å. Atoms tagged 0 stayed where the potentials put them, and those tagged 2 moved as one body. The undoped stacks' and crystalline oxides' values were calculated beforehand in our DFT code, with the same PAW files. A threshold shift is the vacuum step of a blank, which is the same stack with a layer of HfO₂, less this stack's. The learned potential is poor for open 4f shells, so it melted Y in place of Sm, and only the DFT relaxation tells the two apart. There Sm is trivalent, with its 4f electrons held in the core, so their levels are left out of the gap.", "check_against_measurements": "This method missed its check: for six elements, differences between mean shifts were 0.32 V off, where 0.25 was allowed and predicting no change gives 0.44. That supports a large change's direction, and not its size. The other quantities are unchecked. No measured shift was compared for Sm. No measured shift was compared for V.", "limits": "There is no silicon channel, gate metal or fixed charge, and the layer was put at the interface by hand. The potentials have no explicit long-range electrostatics. PET-MAD's energies favour large dipoles more than r²SCAN's do, so it probably exaggerates differences between layers. The slab's free faces can set its gap. The melt's height is fixed by an assumed volume for each oxide, which the added thickness mostly repeats.", "note": "This is one small glass. Its step scatters from glass to glass by 0.6 to 1.2 V, depending on the layer, so only the mean of many is a prediction. A state's shares are as our DFT code divides it among the atoms, and another division would give other shares.", "caution": "Some of these results are doubtful; see the notes after them.", "zero_of_the_shifts": "The blank only adds HfO₂ to HfO₂, which should shift nothing, yet its vacuum step lies 0.26 ± 0.05 V from that of the stack with no layer, for an unknown cause. So the zero of these shifts is unsure by about that much, and those from the blank were mostly more negative than the measured ones. This layer's mean shift is negative from the blank and positive from the stack with no layer, so the calculation doesn't show which way it moves a threshold.", "threshold_shift_of_all_cells_V": {"mean": -0.241, "standard_error": 0.066, "cells": 127, "mean_from_the_stack_with_no_layer": 0.026}, "r2SCAN": {"vacuum_step_hafnia_less_silica_eV": -1.681, "slab_gap_eV": 2.794, "highest_filled_state_shares": {"Si": 0.0, "O": 0.95, "Hf": 0.04, "Sm": 0.0, "V": 0.01}, "lowest_empty_state_shares": {"Si": 0.0, "O": 0.27, "Hf": 0.03, "Sm": 0.01, "V": 0.69}, "threshold_shift_V": 0.72, "largest_force_left_eV_per_angstrom": 0.098, "dopants": {"Sm": {"effective_coordination_number": 5.21, "oxygen_bond_angstrom": 2.325, "share_of_its_oxygens_on_Si": 0.45, "share_of_its_oxygens_on_Hf": 0.36}, "V": {"effective_coordination_number": 3.75, "oxygen_bond_angstrom": 1.717, "share_of_its_oxygens_on_Si": 0.07, "share_of_its_oxygens_on_Hf": 0.47}}, "Si_O_Si_bridges": 44, "oxygens_on_one_Si": 8, "O_O_bonds": 0}, "structure_from_the_learned_potentials": {"cell_angstrom": [10.5, 10.5, 30.0], "elements": "Si O Si O O Si Si O Si O O O O Si O Si O O O O Si O Si O O Si Si Si O O O O Si O O Si O O O Si O O O Si O Si O O O O O O O Si Si O O O O O O O Si Si Si O Si O O Si O O Hf Hf Hf Hf Hf O O O Hf Hf O Hf Hf O O O O O O Hf O O O O O O Hf Hf O Hf O O O O O O Hf O O O Hf O Hf O Hf Hf O O O O O Hf O Hf O O O O O Hf Hf O Hf Hf O O O O O O O O Sm O O O O O O O O V O O V Sm V O O Sm O O Sm O O V", "tags": "111100101001000000000101111000010101001010100010101100110001111111110011222122222111221121121212111112121112121222121121221212121221122121112122111111111111111111111111", "positions_angstrom": [[7.264, 4.815, 9.235], [8.824, 4.197, 17.599], [0.999, 1.652, 11.602], [1.489, 0.854, 12.88], [0.617, 8.298, 5.897], [5.634, 7.336, 8.578], [5.832, 4.231, 11.639], [6.863, 6.361, 9.027], [9.915, 8.378, 11.606], [8.092, 10.269, 7.973], [0.619, 5.64, 6.033], [4.935, 7.981, 9.841], [3.835, 1.949, 5.407], [0.667, 4.243, 6.863], [4.625, 6.351, 7.752], [8.202, 0.136, 6.379], [4.425, 3.103, 7.648], [7.179, 9.641, 5.567], [0.771, 4.534, 8.461], [8.822, 2.155, 8.608], [4.677, 1.736, 8.487], [6.145, 3.949, 10.038], [8.435, 2.931, 7.241], [2.644, 9.379, 9.676], [6.419, 3.11, 12.64], [2.732, 7.568, 14.753], [3.201, 3.538, 10.519], [1.352, 7.004, 6.493], [7.817, 1.752, 6.256], [5.42, 7.312, 5.405], [9.778, 3.491, 6.541], [0.006, 8.758, 10.16], [3.579, 0.453, 6.05], [7.78, 1.025, 13.106], [2.006, 3.444, 6.43], [3.907, 8.956, 10.623], [9.753, 10.49, 5.899], [1.272, 7.04, 8.126], [3.22, 7.951, 11.684], [5.799, 8.831, 5.972], [3.043, 9.142, 14.331], [2.869, 7.014, 5.944], [1.811, 3.011, 11.222], [7.788, 0.97, 9.022], [6.238, 1.427, 8.811], [0.658, 9.84, 6.395], [8.535, 4.948, 10.257], [2.009, 0.063, 5.84], [1.324, 6.289, 10.772], [0.725, 9.852, 8.004], [7.989, 0.522, 10.549], [9.463, 9.764, 12.335], [3.978, 0.544, 7.628], [3.627, 3.347, 6.253], [1.94, 7.095, 12.086], [0.87, 0.739, 10.259], [5.976, 8.555, 7.565], [4.214, 4.76, 5.654], [7.401, 4.099, 7.764], [2.392, 6.506, 13.532], [0.679, 8.036, 12.578], [3.876, 2.18, 9.865], [8.254, 5.699, 11.725], [1.588, 5.737, 9.228], [8.794, 0.676, 11.939], [6.601, 5.646, 11.905], [1.101, 9.802, 9.546], [4.69, 10.188, 11.232], [4.566, 9.791, 5.489], [4.319, 6.324, 6.149], [9.856, 1.948, 11.977], [2.939, 4.825, 9.529], [6.788, 4.361, 23.063], [9.375, 2.608, 24.161], [4.124, 9.61, 24.154], [4.487, 7.556, 17.369], [9.377, 9.607, 24.159], [8.228, 0.861, 24.587], [5.378, 6.108, 22.578], [2.657, 6.11, 22.774], [1.541, 4.361, 23.065], [9.739, 6.434, 20.634], [1.624, 4.355, 20.94], [0.267, 2.809, 20.312], [9.374, 6.106, 24.161], [5.419, 4.363, 24.538], [5.675, 9.212, 18.792], [6.949, 7.499, 13.932], [0.168, 7.862, 24.527], [0.6, 5.391, 16.638], [10.181, 3.183, 15.458], [1.541, 7.861, 23.058], [3.94, 1.431, 18.712], [8.227, 4.361, 24.589], [3.671, 9.329, 17.123], [0.168, 4.356, 24.535], [5.901, 6.602, 18.46], [1.03, 0.929, 20.809], [2.58, 0.118, 18.036], [5.737, 6.129, 20.403], [5.766, 0.701, 20.521], [6.79, 7.855, 23.059], [4.031, 7.372, 20.564], [2.654, 2.612, 22.778], [6.356, 2.708, 18.769], [3.945, 6.934, 15.591], [7.963, 6.176, 19.648], [0.13, 2.603, 22.579], [2.5, 6.096, 20.029], [7.909, 6.106, 22.767], [6.525, 7.969, 20.949], [5.375, 2.618, 22.578], [6.791, 0.86, 23.059], [2.654, 9.611, 22.766], [0.621, 9.466, 20.299], [5.417, 0.862, 24.526], [4.772, 9.318, 20.579], [5.981, 0.788, 18.339], [8.228, 7.853, 24.587], [9.471, 4.41, 20.703], [7.903, 2.612, 22.773], [2.978, 7.864, 24.584], [8.985, 2.153, 19.744], [4.125, 2.612, 24.164], [1.314, 7.704, 21.001], [1.538, 0.86, 23.06], [7.823, 10.316, 17.855], [2.978, 0.859, 24.585], [0.505, 6.185, 19.183], [0.126, 9.612, 22.574], [5.418, 7.861, 24.53], [7.614, 8.003, 18.572], [7.981, 3.798, 19.393], [2.977, 4.364, 24.594], [4.126, 6.111, 24.163], [0.595, 7.28, 17.399], [5.377, 9.606, 22.571], [9.318, 8.445, 20.082], [4.119, 4.869, 19.955], [4.054, 1.402, 14.118], [0.133, 6.106, 22.58], [6.439, 8.128, 16.567], [0.168, 0.855, 24.533], [7.9, 9.608, 22.777], [1.006, 10.059, 14.488], [8.32, 9.547, 15.089], [4.199, 4.106, 11.687], [5.173, 0.824, 16.448], [6.555, 4.286, 20.926], [2.722, 6.845, 18.158], [9.156, 7.639, 17.416], [0.751, 3.005, 18.293], [0.901, 9.345, 18.323], [8.59, 0.301, 16.304], [8.79, 7.246, 11.578], [8.925, 4.882, 12.916], [4.052, 0.236, 15.28], [4.752, 2.798, 20.361], [6.759, 8.691, 14.943], [1.327, 7.893, 15.593], [5.551, 9.838, 14.319], [8.553, 3.04, 13.867], [7.904, 1.718, 15.792], [2.901, 9.768, 19.925], [5.599, 0.938, 12.651], [10.246, 0.406, 16.197], [2.417, 0.629, 15.971], [10.396, 3.883, 16.97]]}, "structure_after_r2SCAN": {"cell_angstrom": [10.5, 10.5, 30.0], "elements": "Si O Si O O Si Si O Si O O O O Si O Si O O O O Si O Si O O Si Si Si O O O O Si O O Si O O O Si O O O Si O Si O O O O O O O Si Si O O O O O O O Si Si Si O Si O O Si O O Hf Hf Hf Hf Hf O O O Hf Hf O Hf Hf O O O O O O Hf O O O O O O Hf Hf O Hf O O O O O O Hf O O O Hf O Hf O Hf Hf O O O O O Hf O Hf O O O O O Hf Hf O Hf Hf O O O O O O O O Sm O O O O O O O O V O O V Sm V O O Sm O O Sm O O V", "tags": "111100101001000000000101111000010101001010100010101100110001111111110011222122222111221121121212111112121112121222121121221212121221122121112122111111111111111111111111", "positions_angstrom": [[7.26, 4.813, 9.231], [8.73, 3.878, 17.508], [1.024, 1.614, 11.598], [1.488, 0.779, 12.863], [0.617, 8.298, 5.897], [5.634, 7.336, 8.578], [5.822, 4.21, 11.626], [6.863, 6.361, 9.027], [9.889, 8.357, 11.578], [8.092, 10.269, 7.973], [0.619, 5.64, 6.033], [4.935, 7.932, 9.858], [3.835, 1.949, 5.407], [0.667, 4.243, 6.863], [4.625, 6.351, 7.752], [8.202, 0.136, 6.379], [4.425, 3.103, 7.648], [7.179, 9.641, 5.567], [0.771, 4.534, 8.461], [8.822, 2.155, 8.608], [4.677, 1.736, 8.487], [6.154, 3.927, 10.034], [8.435, 2.931, 7.241], [2.602, 9.243, 9.642], [6.382, 3.085, 12.639], [2.61, 7.354, 14.725], [3.195, 3.536, 10.518], [1.352, 7.004, 6.493], [7.817, 1.752, 6.256], [5.42, 7.312, 5.405], [9.778, 3.491, 6.541], [-0.04, 8.76, 10.138], [3.579, 0.453, 6.05], [7.837, 1.003, 13.151], [2.006, 3.444, 6.43], [3.857, 8.869, 10.604], [9.753, 10.49, 5.899], [1.272, 7.04, 8.126], [3.198, 7.859, 11.68], [5.799, 8.831, 5.972], [2.943, 8.935, 14.323], [2.869, 7.014, 5.944], [1.825, 2.986, 11.235], [7.788, 0.97, 9.022], [6.238, 1.427, 8.811], [0.658, 9.84, 6.395], [8.537, 4.935, 10.244], [2.009, 0.063, 5.84], [1.25, 6.259, 10.741], [0.725, 9.852, 8.004], [7.97, 0.537, 10.566], [9.447, 9.74, 12.329], [3.978, 0.544, 7.628], [3.627, 3.347, 6.253], [1.892, 7.027, 12.049], [0.931, 0.714, 10.242], [5.976, 8.555, 7.565], [4.214, 4.76, 5.654], [7.401, 4.099, 7.764], [2.278, 6.348, 13.461], [0.661, 8.017, 12.544], [3.882, 2.181, 9.865], [8.253, 5.675, 11.713], [1.577, 5.734, 9.212], [8.816, 0.681, 11.943], [6.604, 5.615, 11.889], [1.093, 9.77, 9.537], [4.594, 10.152, 11.154], [4.566, 9.791, 5.489], [4.319, 6.324, 6.149], [9.887, 1.922, 11.934], [2.931, 4.832, 9.538], [6.525, 4.011, 22.99], [9.112, 2.258, 24.089], [3.862, 9.26, 24.082], [4.331, 7.298, 17.328], [9.114, 9.258, 24.086], [7.965, 0.511, 24.514], [5.116, 5.759, 22.506], [2.394, 5.76, 22.701], [1.278, 4.011, 22.993], [9.542, 6.074, 20.547], [1.42, 4.01, 20.866], [0.031, 2.473, 20.256], [9.111, 5.757, 24.088], [5.156, 4.014, 24.465], [5.439, 8.865, 18.71], [7.059, 7.269, 13.933], [-0.094, 7.513, 24.455], [0.524, 5.073, 16.569], [10.203, 2.825, 15.462], [1.278, 7.511, 22.985], [3.789, 1.017, 18.603], [7.964, 4.011, 24.517], [3.431, 9.026, 17.061], [-0.095, 4.006, 24.463], [5.734, 6.294, 18.383], [0.785, 0.597, 20.742], [2.333, -0.186, 17.941], [5.532, 5.804, 20.315], [5.611, 0.339, 20.472], [6.527, 7.506, 22.987], [3.817, 7.056, 20.512], [2.391, 2.263, 22.705], [6.159, 2.387, 18.688], [3.815, 6.685, 15.537], [7.776, 5.82, 19.564], [-0.133, 2.253, 22.507], [2.299, 5.78, 19.945], [7.646, 5.757, 22.695], [6.311, 7.631, 20.879], [5.112, 2.269, 22.505], [6.528, 0.511, 22.987], [2.391, 9.262, 22.693], [0.416, 9.128, 20.241], [5.154, 0.512, 24.454], [4.541, 8.998, 20.496], [5.846, 0.445, 18.3], [7.965, 7.504, 24.514], [9.242, 4.057, 20.643], [7.641, 2.262, 22.7], [2.715, 7.514, 24.512], [8.785, 1.843, 19.575], [3.862, 2.262, 24.091], [1.077, 7.354, 20.928], [1.276, 0.51, 22.987], [7.69, 9.939, 17.91], [2.715, 0.509, 24.512], [0.313, 5.823, 19.097], [-0.136, 9.262, 22.501], [5.156, 7.511, 24.458], [7.464, 7.685, 18.518], [7.771, 3.494, 19.275], [2.714, 4.014, 24.522], [3.863, 5.761, 24.091], [0.446, 6.969, 17.333], [5.114, 9.256, 22.498], [9.11, 8.09, 20.007], [3.918, 4.593, 19.793], [4.011, 1.165, 14.129], [-0.129, 5.756, 22.508], [6.288, 7.877, 16.487], [-0.095, 0.506, 24.461], [7.638, 9.258, 22.705], [0.813, 9.904, 14.443], [8.298, 9.36, 15.114], [4.192, 4.118, 11.676], [5.11, 0.412, 16.395], [6.331, 3.957, 20.844], [2.55, 6.561, 18.097], [8.99, 7.285, 17.353], [0.666, 2.682, 18.275], [0.719, 8.946, 18.28], [8.531, 0.03, 16.424], [8.768, 7.229, 11.561], [8.939, 4.871, 12.903], [3.947, -0.058, 15.227], [4.444, 2.467, 20.277], [6.738, 8.468, 14.91], [1.199, 7.641, 15.548], [5.526, 9.549, 14.212], [8.442, 3.062, 13.983], [7.832, 1.449, 15.966], [2.669, 9.469, 19.876], [5.597, 0.838, 12.623], [10.197, 0.158, 16.404], [2.344, 0.434, 15.932], [10.339, 3.568, 16.956]]}, "notes_on_the_results": {"known_limit": "Where our DFT code holds a lanthanide's 4f shell in the core, it uses pslibrary's PAW files with an added f projector. That projector was set by agreement with VASP, so a repeat in VASP isn't wholly independent. "}, "run_times": ["melt and quench of 2 cells with the learned potential PET-MAD, 64 runs (168 atoms): 2,203 to 5,305 s each on 4 vCPUs (AMD EPYC, Intel Xeon).", "r²SCAN relaxation in our DFT code, 128 runs (168 atoms): 153 to 782 s each on 16 vCPUs (AMD EPYC, Intel Xeon).", "HSE06 single point in our DFT code, 4 runs (168 atoms): 536 to 917 s each on 16 vCPUs (AMD EPYC)."]}